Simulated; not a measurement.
{"formula": "HoHP4O12", "space_group": "P2_1/c", "property": "electric field gradients and quadrupole couplings", "method": {"name": "r²SCAN", "program": "our DFT code", "known_error": "In our tests on 74 crystals, 83 quadrupole couplings of various elements lay typically 10% from the measured ones, and within 25% four times in five, though small ones can be far off."}, "notes": ["The gradients are for atoms at rest. Vzz is the tensor's principal value of largest size. A coupling is the size of eQVzz/h, for the isotope's tabulated quadrupole moment Q (Stone, IAEA, INDC(NDS)-0833, 2021). A site's number counts its element's sites in the structure's order.", "Our tests had no ²H. Where water or a CH₃, NH₃ or NH₄ group turns, a measured coupling is an average, and can be far smaller.", "Any hyperfine field from the 4f moments of Ho is left out.", "The remaining notes are on the crystal's structure and ground state.", "Ho is calculated as trivalent, with its 4f electrons held in the core, so their moment and levels are left out. Its PAW file is pslibrary's, regenerated with an added f projector that was set by agreement with VASP.", "The gap in r²SCAN is usually too narrow, but the 4f levels that are left out, above all Pr's and Tb's, can really lie inside a wide gap, and make the real one narrower still."], "caution": "Some of these results are doubtful; see the notes after them.", "structure": {"cell": {"a": 13.639, "b": 7.121, "c": 9.607, "beta": 101.23}, "sites": [["Ho", "4e", 0.2303, 0.0564, 0.0604], ["H", "4e", 0.2893, 0.6373, 0.9444], ["P", "4e", 0.095, 0.1042, 0.713], ["P", "4e", 0.1125, 0.714, 0.7944], ["P", "4e", 0.3986, 0.152, 0.8106], ["P", "4e", 0.4009, 0.6782, 0.1254], ["O", "4e", 0.0143, 0.6776, 0.8564], ["O", "4e", 0.0825, 0.6174, 0.1862], ["O", "4e", 0.1162, 0.1408, 0.8687], ["O", "4e", 0.1354, 0.5502, 0.7098], ["O", "4e", 0.1642, 0.1735, 0.6233], ["O", "4e", 0.1913, 0.726, 0.4182], ["O", "4e", 0.3338, 0.6841, 0.6738], ["O", "4e", 0.3369, 0.0799, 0.9096], ["O", "4e", 0.3542, 0.5744, 0.9876], ["O", "4e", 0.3586, 0.2093, 0.1998], ["O", "4e", 0.4437, 0.5249, 0.2385], ["O", "4e", 0.4998, 0.7303, 0.5937]], "relaxed_in": "r²SCAN", "starting_structure": "a measured one from the Crystallography Open Database"}, "values": {"sites": {"Ho": {"Vzz_1e21_V_per_m2": null}, "H": {"Vzz_1e21_V_per_m2": 2.64, "asymmetry": 0.15, "isotope": "2H", "quadrupole_coupling_size_MHz": 0.182, "highest_NQR_line_MHz": 0.144}, "P1": {"Vzz_1e21_V_per_m2": -7.35, "asymmetry": 0.51}, "P2": {"Vzz_1e21_V_per_m2": -6.1, "asymmetry": 0.65}, "P3": {"Vzz_1e21_V_per_m2": -8.06, "asymmetry": 0.51}, "P4": {"Vzz_1e21_V_per_m2": -4.62, "asymmetry": 0.83}, "O1": {"Vzz_1e21_V_per_m2": 13.7, "asymmetry": 0.33, "Vzz_axis": "at 23° to its shortest bond (to P)", "isotope": "17O", "quadrupole_coupling_size_MHz": 8.46, "highest_NQR_line_MHz": 2.49}, "O2": {"Vzz_1e21_V_per_m2": 13.3, "asymmetry": 0.38, "Vzz_axis": "at 24° to its shortest bond (to P)", "isotope": "17O", "quadrupole_coupling_size_MHz": 8.22, "highest_NQR_line_MHz": 2.4}, "O3": {"Vzz_1e21_V_per_m2": 8.4, "asymmetry": 0.12, "Vzz_axis": "towards a neighbouring P", "isotope": "17O", "quadrupole_coupling_size_MHz": 5.2, "highest_NQR_line_MHz": 1.56}, "O4": {"Vzz_1e21_V_per_m2": 8.6, "asymmetry": 0.03, "Vzz_axis": "towards a neighbouring P", "isotope": "17O", "quadrupole_coupling_size_MHz": 5.32, "highest_NQR_line_MHz": 1.6}, "O5": {"Vzz_1e21_V_per_m2": 8.75, "asymmetry": 0.18, "Vzz_axis": "towards a neighbouring P", "isotope": "17O", "quadrupole_coupling_size_MHz": 5.42, "highest_NQR_line_MHz": 1.62}, "O6": {"Vzz_1e21_V_per_m2": 8.62, "asymmetry": 0.36, "Vzz_axis": "towards a neighbouring P", "isotope": "17O", "quadrupole_coupling_size_MHz": 5.33, "highest_NQR_line_MHz": 1.56}, "O7": {"Vzz_1e21_V_per_m2": 8.29, "asymmetry": 0.23, "Vzz_axis": "towards a neighbouring P", "isotope": "17O", "quadrupole_coupling_size_MHz": 5.13, "highest_NQR_line_MHz": 1.52}, "O8": {"Vzz_1e21_V_per_m2": 8.94, "asymmetry": 0.09, "Vzz_axis": "towards a neighbouring P", "isotope": "17O", "quadrupole_coupling_size_MHz": 5.53, "highest_NQR_line_MHz": 1.66}, "O9": {"Vzz_1e21_V_per_m2": 11.5, "asymmetry": 0.77, "Vzz_axis": "at 38° to the line to its nearest atom, an H", "isotope": "17O", "quadrupole_coupling_size_MHz": 7.14, "highest_NQR_line_MHz": 1.96}, "O10": {"Vzz_1e21_V_per_m2": 8.9, "asymmetry": 0.11, "Vzz_axis": "towards a neighbouring P", "isotope": "17O", "quadrupole_coupling_size_MHz": 5.51, "highest_NQR_line_MHz": 1.65}, "O11": {"Vzz_1e21_V_per_m2": 14.0, "asymmetry": 0.37, "Vzz_axis": "at 21° to its shortest bond (to P)", "isotope": "17O", "quadrupole_coupling_size_MHz": 8.69, "highest_NQR_line_MHz": 2.54}, "O12": {"Vzz_1e21_V_per_m2": 13.9, "asymmetry": 0.4, "Vzz_axis": "at 22° to its shortest bond (to P)", "isotope": "17O", "quadrupole_coupling_size_MHz": 8.61, "highest_NQR_line_MHz": 2.51}}}, "ground_state": {"method": "r²SCAN", "program": "our DFT code", "energy_above_hull_meV_per_atom": 0, "magnetic_order_without_4f_moments": "none"}, "notes_on_the_results": {"notes": ["In 10²¹ V/m², Vzz comes out as +8.56 (asymmetry 0.45) at Ho. That isn't given as a value, since the 4f electrons are frozen as a round shell, which leaves out their own gradient.", "By Löwdin's projections, O1's p orbital along the axis of Vzz holds 1.47 electrons, and the two across it 1.81 each on average; O11's p orbital along the axis of Vzz holds 1.48 electrons, and the two across it 1.81 each on average; O12's p orbital along the axis of Vzz holds 1.47 electrons, and the two across it 1.81 each on average. These counts move charge from anions to cations, so they compare only between sites with like neighbours, and to about 0.03 electron. In our tests such counts followed large changes of a gradient, but not always those of about 10%.", "Where the asymmetry is near 1, Vzz's sign and axis say little."]}, "run_times": {"this_property": ["Our DFT code, r²SCAN single point with electric field gradients (72 atoms, 50 k-points): 46 s on 16 vCPUs (AMD EPYC).", "Our DFT code, r²SCAN single point (72 atoms, 50 k-points): 48 s on 16 vCPUs (AMD EPYC).", "Together these used 25 vCPU-minutes."]}}